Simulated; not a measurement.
{"series": "The residual resistivity of amorphous Cu–O", "what_changes": "the share of O", "about": "These values are gathered from the members' own records, and the series may have further members that aren't given here. A pair of members is compared in the methods that have both. The methods disagree on it if two put it in opposite orders, each by more than any stated margin, and it's otherwise too close to tell if one is within that margin. Signs are counted likewise. A percentage is null where the mean size is within the margin. Agreement between methods doesn't show that they're right.", "quantities": [{"quantity": "the residual resistivity, in µΩ·cm", "methods_and_checks": ["The Kubo–Greenwood formula on plane-wave DFT in VASP, with our own extrapolation from an added scattering rate η to none, in three glasses of about 140 atoms that a learned potential quenched, with their atoms at rest after relaxations by a learned potential and then PBEsol. The cells' scatter leaves a value unsure by several per cent or more, in all the methods alike, so close members' order is unsure. We haven't tested the size of the glass's cell, or the speed of its quench. This method missed its lab check on glasses. r²SCAN (or PBEsol, for one with moments) was off by a factor of 1.5 on average, where our limit for passing is 1.35, against the measured resistivities of 14 amorphous alloys of transition metals with Si, Al or N. It was too low for 12 of them, and sevenfold too low for the richest in Si. It also put two of Ti with Si in the wrong order, among three pairs that differ only in composition. All were of two elements, only one had N, and none had Cu, Ru, Rh, Ir, B, C, O or two transition metals."], "members": [{"member": "20.0 at.% O", "r²SCAN": 279.0, "PBEsol": 262.0, "LDA": 264.0}, {"member": "35.0 at.% O", "note": "Above about 300 µΩ·cm, localisation and the functionals' too small gaps matter, so the true value may be far higher.", "r²SCAN": 645.0, "PBEsol": 599.0, "LDA": 602.0}], "agreement": {"margin": 10.0, "all methods": {"on_each_member's_sign": {"agree": 2, "disagree": 0}, "on_each_pair's_order": {"agree": 1, "disagree": 0}}, "PBEsol against r²SCAN": {"on_each_member's_sign": {"agree": 2, "disagree": 0}, "on_each_pair's_order": {"agree": 1, "disagree": 0}, "mean_difference": -31.5, "mean_absolute_difference_as_percent_of_the_mean_size": 6.8, "mean_absolute_difference_in_changes_between_members_as_percent_of_their_mean_size": 7.9}, "LDA against r²SCAN": {"on_each_member's_sign": {"agree": 2, "disagree": 0}, "on_each_pair's_order": {"agree": 1, "disagree": 0}, "mean_difference": -29.0, "mean_absolute_difference_as_percent_of_the_mean_size": 6.3, "mean_absolute_difference_in_changes_between_members_as_percent_of_their_mean_size": 7.7}}}]}